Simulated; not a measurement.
{"material": "amorphous Al₀.₆Ge₀.₄O₁.₇ on 4H-SiC", "family": "amorphous insulators on GaN and silicon carbide", "design": {"channel": "4H-SiC", "host": "Al", "guest": "Ge", "share": 0.4, "nitrogen": 0}, "what": "one cell of amorphous Al₀.₆Ge₀.₄O₁.₇", "formula": "Al26Ge17O73", "method": "Quenched from the melt with the learned potential PET-MAD, which also gave the vibrations, and relaxed with its cell in r²SCAN (our DFT code). The gap with vibrations is from one snapshot, so its difference from the gap at rest is noisy. A gap is at Γ. It passes over one filled level for every 20 anions, and up to as many empty ones that are spread over fewer than ten atoms. The optical permittivity is from r²SCAN in VASP.", "check_against_measurements": {"summary": "Barriers for holes were compared with 18 photoemission values from three groups, mostly of simple oxides on GaN. A change of insulator within one group's values was 0.63 eV off, against 1.03 eV for predicting no change, but among the metal oxides alone it was hardly better than predicting no change. Barriers for electrons failed the same check (1.6 eV off, no better than no change), and oxynitrides, the interface's own dipole and the other properties are unchecked.", "properties": {"barrier for holes": {"bar": "missed, with an error in a change of 0.63 eV, where 0.5 was allowed and predicting no change gives 1.03", "least_change_taken_as_resolved": "0.65 eV"}}, "failed": {"barrier for electrons": "an error in a change of 1.63 eV, against a bar of 0.50 and 1.60 for predicting no change"}}, "known_limit": "Against 12 measured cases on GaN and SiC, ten of this method's conduction edges were within about 0.8 eV, as often high as low. MgO's was about 3 eV too low, and that of an oxide of Al and Ti 1.5 eV too high. So a change in the barrier for electrons between insulators was no better than predicting none.", "caveats": ["By our own rule, a cell is partly crystallised if its cations' strongest Bragg peak is over half a perfect crystal's. Glassy ones have 0.15 to 0.4 of it, and some lie between.", "The hybrid's gaps of these glasses can miss those of real films by about 2 eV either way. Silica's is 9.9 eV against a measured 8.9 (Afanas'ev and Stesmans, 2000), and MgO's barriers on GaN are 2.3 eV for holes and 0.1 for electrons, against a measured 1.2 and 2.8 (Supardan and colleagues, 2019)."], "quench_ps": 14.4, "partly_crystallised": false, "density_g_cm3": 3.229, "optical_permittivity_zz": 2.619, "gap_ev": {"r2scan": 3.399, "hse06": 4.566, "dielectric_dependent_pbe0": 6.685, "dielectric_dependent_pbe0_with_vibrations": 6.181}, "cations": {"Al": {"anions_around": 4.423, "median_bond_angstrom": 1.8}, "Ge": {"anions_around": 4.176, "median_bond_angstrom": 1.758}}, "largest_force_left_ev_angstrom": 0.033, "structure_from_learned_potential": {"lattice_angstrom": [[11.719, 0.0, 0.0], [0.0, 11.719, 0.0], [0.0, 0.0, 11.719]], "sites_fractional": [["O", 0.6662, 0.8577, 0.3021], ["O", 0.7852, 0.2194, 0.8181], ["O", 0.6303, 0.6199, 0.0569], ["O", 0.8371, 0.5486, 0.4736], ["Al", 0.0989, 0.3528, 0.1187], ["O", 0.8116, 0.0038, 0.4738], ["O", 0.4171, 0.5309, 0.2748], ["Al", 0.6065, 0.0616, 0.962], ["Ge", 0.8451, 0.0856, 0.8333], ["Al", 0.8809, 0.7356, 0.2008], ["O", 0.3017, 0.127, 0.8688], ["Al", 0.141, 0.5818, 0.8134], ["Al", 0.4385, 0.011, 0.5532], ["O", 0.4521, 0.1403, 0.4865], ["Al", 0.9225, 0.0296, 0.5875], ["O", 0.895, 0.8515, 0.2988], ["Al", 0.0234, 0.1524, 0.0206], ["Ge", 0.4353, 0.6799, 0.3057], ["Al", 0.4886, 0.6612, 0.0382], ["Al", 0.6301, 0.3769, 0.5161], ["O", 0.6377, 0.4638, 0.3824], ["O", 0.482, 0.3684, 0.4836], ["O", 0.6032, 0.5474, 0.6023], ["O", 0.419, 0.4951, 0.7621], ["Al", 0.0211, 0.7834, 0.3693], ["Ge", 0.8474, 0.6733, 0.5473], ["O", 0.1453, 0.7531, 0.4632], ["O", 0.4528, 0.9778, 0.237], ["O", 0.8158, 0.6265, 0.9287], ["O", 0.7703, 0.8081, 0.0979], ["O", 0.2678, 0.9647, 0.1067], ["Al", 0.2781, 0.2646, 0.2244], ["O", 0.9728, 0.6912, 0.0876], ["Ge", 0.2841, 0.8185, 0.4588], ["Ge", 0.9037, 0.6903, 0.8247], ["O", 0.3489, 0.3131, 0.3435], ["Ge", 0.3368, 0.4884, 0.9042], ["Ge", 0.5651, 0.9709, 0.3293], ["O", 0.0457, 0.486, 0.0912], ["O", 0.1077, 0.8219, 0.2396], ["O", 0.9203, 0.1746, 0.5542], ["O", 0.8171, 0.4545, 0.0325], ["O", 0.9227, 0.7907, 0.4952], ["O", 0.735, 0.2393, 0.1166], ["O", 0.1277, 0.2536, 0.2386], ["Al", 0.2014, 0.6605, 0.5801], ["Ge", 0.2963, 0.4344, 0.6629], ["O", 0.6484, 0.0996, 0.3138], ["O", 0.412, 0.5324, 0.0372], ["O", 0.975, 0.097, 0.8984], ["O", 0.2342, 0.6331, 0.1795], ["O", 0.3363, 0.2986, 0.6336], ["Ge", 0.8346, 0.346, 0.1379], ["Al", 0.1493, 0.9551, 0.1884], ["O", 0.7533, 0.0161, 0.9446], ["O", 0.2052, 0.4452, 0.7803], ["Ge", 0.5828, 0.6927, 0.5553], ["O", 0.854, 0.0004, 0.7147], ["O", 0.6632, 0.837, 0.8704], ["O", 0.5388, 0.3155, 0.2264], ["O", 0.906, 0.8277, 0.875], ["Al", 0.3158, 0.5183, 0.1565], ["Al", 0.7726, 0.5201, 0.3395], ["O", 0.1403, 0.2517, 0.0002], ["Al", 0.4291, 0.0646, 0.8273], ["O", 0.0643, 0.9889, 0.5556], ["O", 0.2533, 0.521, 0.5539], ["O", 0.7605, 0.6489, 0.2548], ["O", 0.2434, 0.6007, 0.9193], ["O", 0.0067, 0.5872, 0.8751], ["O", 0.9912, 0.6536, 0.2967], ["O", 0.5048, 0.7284, 0.1792], ["O", 0.3391, 0.1783, 0.1111], ["O", 0.8454, 0.415, 0.2648], ["Al", 0.028, 0.1423, 0.2622], ["Al", 0.0937, 0.6711, 0.184], ["Al", 0.7888, 0.8685, 0.4055], ["Ge", 0.5756, 0.4846, 0.7428], ["O", 0.47, 0.99, 0.9568], ["O", 0.4529, 0.7324, 0.9144], ["Al", 0.4041, 0.0243, 0.1017], ["Ge", 0.8213, 0.167, 0.444], ["O", 0.6235, 0.6053, 0.8234], ["Al", 0.7823, 0.8596, 0.956], ["O", 0.2169, 0.1936, 0.4828], ["Al", 0.9399, 0.5591, 0.0155], ["O", 0.523, 0.6724, 0.4229], ["O", 0.5278, 0.9271, 0.4677], ["O", 0.252, 0.3884, 0.1403], ["Al", 0.7009, 0.5326, 0.9546], ["Ge", 0.3643, 0.2565, 0.4876], ["O", 0.8937, 0.1703, 0.314], ["Al", 0.6628, 0.7354, 0.1778], ["O", 0.1234, 0.0377, 0.3291], ["O", 0.9602, 0.2705, 0.0995], ["O", 0.3619, 0.3443, 0.9265], ["O", 0.633, 0.4102, 0.8755], ["O", 0.5597, 0.1093, 0.0953], ["O", 0.6173, 0.3508, 0.675], ["O", 0.5341, 0.7682, 0.6729], ["Ge", 0.619, 0.1961, 0.201], ["O", 0.3379, 0.7879, 0.325], ["O", 0.0425, 0.0566, 0.1348], ["O", 0.3311, 0.7389, 0.5718], ["Al", 0.4959, 0.4062, 0.3363], ["Ge", 0.5628, 0.7478, 0.818], ["Al", 0.6503, 0.2711, 0.8053], ["O", 0.8513, 0.6484, 0.6929], ["O", 0.4336, 0.0039, 0.697], ["O", 0.292, 0.9659, 0.4893], ["Ge", 0.1653, 0.0577, 0.4751], ["O", 0.7172, 0.7548, 0.5157], ["O", 0.1178, 0.6659, 0.6975], ["O", 0.7139, 0.2626, 0.4717], ["O", 0.5615, 0.1562, 0.8487], ["Ge", 0.2858, 0.2253, 0.9735]]}, "structure_after_r2scan": {"lattice_angstrom": [[11.906, 0.081, 0.065], [0.081, 11.548, 0.061], [0.065, 0.061, 11.609]], "sites_fractional": [["O", 0.6691, 0.8602, 0.3031], ["O", 0.7829, 0.2262, 0.8222], ["O", 0.6295, 0.6201, 0.0573], ["O", 0.83, 0.5438, 0.4742], ["Al", 0.1003, 0.3573, 0.1211], ["O", 0.8169, 0.0082, 0.4747], ["O", 0.4174, 0.5337, 0.2758], ["Al", 0.6069, 0.0554, 0.9604], ["Ge", 0.8456, 0.0916, 0.8365], ["Al", 0.8776, 0.7381, 0.1984], ["O", 0.3039, 0.129, 0.8698], ["Al", 0.1378, 0.5743, 0.8148], ["Al", 0.4362, 0.0037, 0.5561], ["O", 0.4518, 0.1335, 0.4853], ["Al", 0.9271, 0.0357, 0.5873], ["O", 0.8943, 0.8547, 0.295], ["Al", 0.0289, 0.1562, 0.0188], ["Ge", 0.4362, 0.6838, 0.3068], ["Al", 0.4904, 0.6641, 0.0392], ["Al", 0.6294, 0.3792, 0.516], ["O", 0.6362, 0.4641, 0.3792], ["O", 0.4846, 0.3655, 0.482], ["O", 0.6006, 0.5511, 0.6002], ["O", 0.4184, 0.4974, 0.7627], ["Al", 0.0196, 0.7808, 0.3638], ["Ge", 0.8454, 0.6705, 0.5447], ["O", 0.1413, 0.7504, 0.461], ["O", 0.4547, 0.9794, 0.2422], ["O", 0.8135, 0.6274, 0.9263], ["O", 0.7668, 0.8096, 0.0953], ["O", 0.2726, 0.9614, 0.1111], ["Al", 0.2765, 0.2642, 0.2275], ["O", 0.9666, 0.6941, 0.0832], ["Ge", 0.2774, 0.8152, 0.4593], ["Ge", 0.9048, 0.6857, 0.8204], ["O", 0.3538, 0.3123, 0.3411], ["Ge", 0.3391, 0.4927, 0.9063], ["Ge", 0.5658, 0.9717, 0.3332], ["O", 0.0449, 0.4954, 0.1015], ["O", 0.1031, 0.8174, 0.2347], ["O", 0.9302, 0.1808, 0.5435], ["O", 0.8174, 0.4539, 0.0346], ["O", 0.9213, 0.7876, 0.4917], ["O", 0.7411, 0.2333, 0.1176], ["O", 0.1278, 0.2554, 0.242], ["Al", 0.196, 0.6532, 0.5779], ["Ge", 0.2971, 0.4291, 0.6653], ["O", 0.6471, 0.1013, 0.3168], ["O", 0.4097, 0.538, 0.0394], ["O", 0.9747, 0.1031, 0.8984], ["O", 0.2265, 0.6294, 0.1845], ["O", 0.3426, 0.2928, 0.6363], ["Ge", 0.8361, 0.3416, 0.1402], ["Al", 0.1519, 0.9498, 0.187], ["O", 0.7552, 0.0166, 0.9442], ["O", 0.2068, 0.4381, 0.7834], ["Ge", 0.5837, 0.7, 0.5524], ["O", 0.8552, 0.0107, 0.7142], ["O", 0.6571, 0.8453, 0.871], ["O", 0.5437, 0.3195, 0.2195], ["O", 0.9018, 0.8264, 0.8658], ["Al", 0.3153, 0.52, 0.1605], ["Al", 0.7699, 0.5185, 0.3386], ["O", 0.1439, 0.2564, 1.0], ["Al", 0.4297, 0.0637, 0.8296], ["O", 0.0678, 0.9911, 0.5627], ["O", 0.2505, 0.5124, 0.5527], ["O", 0.7598, 0.6489, 0.2535], ["O", 0.2382, 0.5998, 0.9196], ["O", 0.0039, 0.579, 0.8762], ["O", 0.9849, 0.6501, 0.2947], ["O", 0.5062, 0.7336, 0.1795], ["O", 0.3396, 0.1779, 0.1139], ["O", 0.8448, 0.4107, 0.2679], ["Al", 0.0316, 0.1408, 0.2635], ["Al", 0.085, 0.6556, 0.1781], ["Al", 0.7918, 0.8729, 0.4045], ["Ge", 0.5739, 0.4886, 0.743], ["O", 0.4703, 0.9882, 0.9605], ["O", 0.4524, 0.7345, 0.9135], ["Al", 0.4051, 0.0225, 0.1053], ["Ge", 0.826, 0.1712, 0.4403], ["O", 0.624, 0.6104, 0.8209], ["Al", 0.7806, 0.8573, 0.9507], ["O", 0.2216, 0.1949, 0.481], ["Al", 0.9347, 0.5592, 0.017], ["O", 0.5268, 0.6768, 0.4196], ["O", 0.5284, 0.9201, 0.4715], ["O", 0.2512, 0.3899, 0.1409], ["Al", 0.7009, 0.5327, 0.9544], ["Ge", 0.3686, 0.2549, 0.4871], ["O", 0.8955, 0.1698, 0.307], ["Al", 0.6622, 0.7377, 0.1786], ["O", 0.1245, 0.0343, 0.3325], ["O", 0.9652, 0.276, 0.097], ["O", 0.367, 0.3467, 0.9313], ["O", 0.6304, 0.4123, 0.8781], ["O", 0.5632, 0.1082, 0.0941], ["O", 0.6144, 0.3521, 0.6757], ["O", 0.5303, 0.774, 0.6706], ["Ge", 0.6211, 0.1954, 0.1983], ["O", 0.3345, 0.7886, 0.3246], ["O", 0.0504, 0.0583, 0.1335], ["O", 0.3243, 0.7307, 0.5713], ["Al", 0.499, 0.4061, 0.3334], ["Ge", 0.5609, 0.754, 0.8164], ["Al", 0.6474, 0.272, 0.8071], ["O", 0.8532, 0.6399, 0.6904], ["O", 0.4317, 0.9984, 0.7009], ["O", 0.2908, 0.9628, 0.4935], ["Ge", 0.167, 0.059, 0.4785], ["O", 0.7185, 0.7582, 0.517], ["O", 0.1129, 0.6587, 0.6967], ["O", 0.7181, 0.2646, 0.4749], ["O", 0.562, 0.1526, 0.8462], ["Ge", 0.2885, 0.2279, 0.9755]]}, "run_times": ["r²SCAN and HSE06 on the channel's crystal in our DFT code (8 atoms): 8 s on 16 vCPUs (Intel Xeon).", "melt, quench and vibrations of the glass with PET-MAD, 6 runs (116 atoms): 2,377 to 3,209 s each on 4 vCPUs (AMD EPYC).", "r²SCAN relaxation of the glass in our DFT code, 6 runs (116 atoms): 170 to 387 s each on 16 vCPUs (AMD EPYC, Intel Xeon).", "levels of the glass in our DFT code, once with HSE06 and twice with dielectric-dependent PBE0, 6 runs (116 atoms): 204 to 743 s each on 16 vCPUs (AMD EPYC, Intel Xeon).", "melt and quench of the insulator on the channel with PET-MAD, 10 runs (288 atoms): 1,035 to 1,558 s each on 16 vCPUs (AMD EPYC).", "r²SCAN relaxation of the stack in our DFT code, 10 runs (384 atoms): 183 to 391 s each on 16 vCPUs (AMD EPYC, Intel Xeon)."]}